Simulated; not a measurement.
{"formula": "La3Ag2Sn", "space_group": "Cmmm", "property": "barrier to an atom's migration", "of": {"atom": "La", "mechanism": "vacancy", "path": "the easiest"}, "method": {"name": "r²SCAN in a supercell, on paths from nudged elastic bands in the learned potential PET-OMat", "program": "The DFT code, with UPET 0.3.1 and ASE 3.30 for the paths", "known_error": "For vacancies in eight pure metals in our tests, plain r²SCAN missed measured barriers by 0.12 eV on average."}, "notes": ["The barrier is the least energy, above the lowest form of one isolated vacancy, at which the hops that were found join into an endless path. The energy to make the vacancy, its binding to other defects, and zero-point motion are left out.", "The supercell has 54 atoms and repeats every 11.3 Å, with the crystal's lattice held. The vacancy is neutral, since the crystal is a metal.", "The potential's own figures come from structures that the learned potential PET-OMat relaxed and DFT didn't. The potential was trained on PBE.", "Only hops between La's own sites were tried, though in an alloy a path through another element's may be lower.", "The limiting hop is that of DFT's path, and needn't be the one that sets the potential's own barrier.", "PET-OMat takes no spins as input, and learned mostly from parallel ones.", "An element's sites are numbered in the order in which the structure lists them.", "The search follows a limited number of forms and hops, and can miss a lower path.", "Fixed settings of the search for hops, unless a run says otherwise: BFGS relaxes the defect's forms to 0.015 eV/Å or for 150 steps, whichever comes first. Each hop is first relaxed halfway along, in up to 5 of the roomiest ways past the atoms in between. Only hops that may bear on a barrier, and a few more, get a band, by one of those ways. Another way gets one only if its middle lies below that band's top, so a lower way can be missed. A band starts with 5 to 9 images between its ends, and has springs of 1 eV/Å² and the improved tangent. FIRE moves it to 0.3 eV/Å or for 25 steps, and then, with its top image climbing and looser limits for the others, to 0.04 eV/Å or for 80 steps. A band that passes a resting place is split there. A top image that hasn't settled is then moved on its own, by BFGS. A hop is given up if its ends relax to other places, if over 0.12 eV/Å is left on its top image, or if an atom jumps over 2.2 Å between images. In a larger cell BFGS relaxes each form and saddle to 0.01 eV/Å or for 110 steps, with a saddle kept from moving along its unstable mode, or along its band if none is found. It counts as lost there if its fastest atom's distance to one of its 4 nearest neighbours changes by over 0.3 Å. Any band still running 120 minutes into the search is stopped, and so is any relaxation at 180 minutes.", "Fixed settings of the denser bands in PET-OMat: up to 12 hops that still have no saddle, and may decide the easiest path or the barrier that was asked for, get such bands from two starts, and keep the lower. Those have 7 to 35 images between their ends, whatever number the run has set, and springs of 5 eV/Å². FIRE moves them whole for up to 250 steps, and only then do their top images climb, by BFGS. They are given up 220 minutes into the search, and in this potential the search's other two limits on time are 180 minutes longer than usual.", "Fixed settings of DFT's correction of a hop: it takes up to 10 quasi-Newton steps, which start from the potential's force constants and move no atom over 0.2 Å. They end once the next is predicted to change the energy by under 0.02 eV, or 0.06 after the last that is allowed, and that change is added. A saddle whose first forces reach 0.15 eV/Å (rms) is also tested by a step off it, if any step is left.", "The values leave out spin–orbit coupling."], "caution": "Some of these results are doubtful; see the notes after them.", "structure": {"cell": {"a": 5.294, "b": 15.944, "c": 4.119}, "sites": [["La", "2a", 0, 0, 0], ["La", "4i", 0, 0.333, 0], ["Ag", "4j", 0, 0.1713, 0.5], ["Sn", "2c", 0.5, 0, 0.5]], "relaxed_in": "r²SCAN", "starting_structure": "a calculated one from the Alexandria database"}, "values": {"barrier_eV": 0.43, "path_crosses_the_crystal": "along a", "hops_calculated_in_DFT": [{"between": "La2 and La1", "length_Å": 3.75, "direction": "in the ab plane", "saddle_above_the_lowest_form_eV": 0.43}, {"between": "La2 and La2", "length_Å": 3.74, "direction": "in the ab plane", "saddle_above_the_lowest_form_eV": 0.5}, {"between": "La2 and La2", "length_Å": 4.12, "direction": "along c", "saddle_above_the_lowest_form_eV": 0.57}], "energy_above_the_lowest_form_eV": {"La2": 0.0, "La1": 0.13}, "neighbours_of_the_moving_atom": {"at_the_limiting_saddle": "4 Ag at 3.08 to 3.57 Å and 2 Sn at 3.20 Å", "nearest_other_atom_there": "La at 3.98 Å", "nearest_Ag_there_had_they_not_moved": "2.69 to 4.29 Å", "nearest_Ag_when_it_is_on_its_lattice_site": "4 at 3.42 Å"}, "by_the_learned_potential_alone": {"barrier_without_size_correction_eV": 0.63, "energies_along_the_limiting_hop_without_size_correction_eV": [0.0, 0.08, 0.26, 0.5, 0.68, 0.58, 0.41, 0.23, 0.15], "limiting_hop_bows_by_Å": 0.1}}, "ground_state": {"method": "r²SCAN", "program": "dft", "energy_above_hull_meV_per_atom": 72, "magnetic_order": "ferromagnetic", "kind_of_order_is_decided_in_this_method": false}, "notes_on_the_results": {"notes": ["As the potential relaxes it in this supercell, without DFT, the vacancy is lowest at La2. It is 0.15 eV higher at La1.", "The barrier isn't corrected for the strain between the defect and its periodic copies, which is often worth 0.1 eV. The potential's correction, from a cell of 324 atoms (20.2 Å), wasn't applied, since the potential misses r²SCAN's energy for a form or saddle here by over 0.2 eV. With the larger cell's energies, the potential's own barrier would go from 0.63 to 0.44 eV. No elastic band was run there, and its forms and saddles were only relaxed again, so one of them may have turned into another.", "The supercell's net moment is 5.1 μB with the vacancy at rest, and 5.5 at the saddle. Each was started from one pattern of spins, and other states of the spins or orbitals, which weren't searched, could shift the barrier.", "On the potential's vacancy and saddle, r²SCAN found forces of 0.06 eV/Å (rms). Relaxing them in r²SCAN moved atoms by up to 0.46 Å. That took 1 step for the vacancy and 6 steps for the saddle.", "Of 10 candidate hops, the potential has a finished band for 4. The search dropped 1 of the 10 beforehand, for lying over about 5 eV halfway or for sliding to another resting place. With no correction for the cell's size, it has the limiting hop's top at 0.68 eV. The lowest hop that this calculation left to the potential is one from La1 to La1, of 4.12 Å along c, with its top at 1.10 eV. Those with no finished band include one from La2 to La2, of 5.29 Å along a, whose roughly relaxed middle lies at 1.74 eV.", "By the potential alone, on structures that it relaxed and with its size corrections, joining hops into one network in the ac plane takes 0.10 eV more than its own easiest path.", "Joining hops into one network in all three directions takes 0.57 eV, by a calculation that rests partly on structures which only the potential relaxed.", "In the supercell the potential has 0.68 eV for the saddle that limits its own easiest path, and on the same structures, with no atom moved, a second potential, MACE-MPA-0, has 0.69 eV.", "The remaining notes are on the crystal's structure and ground state.", "The magnetic order is undecided, since the lowest states are too close to rank with confidence. DFT often gives a metal weak moments that the real one lacks, so this one's may not be real."]}, "run_times": {"this_property": ["The learned potential PET-OMat, relaxations and nudged elastic bands for a vacancy's hops, then single points of the smaller cell in MACE-MPA-0 (53 atoms, at least 4 paths, minima and saddles relaxed again with 323 atoms): 3.0 min on 16 vCPUs (AMD EPYC).", "The learned potential PET-OMat, finite-difference Hessian to precondition DFT's steps, 5 runs (53 atoms): 19 to 40 s each on 4 vCPUs (AMD EPYC), summing to 2.7 min.", "r²SCAN single point, 18 runs (53 atoms, 32 k-points, spin-polarised): 73 s to 13 min each on 16 vCPUs, summing to 2.3 h.", "Together these used 37 vCPU-hours."]}}